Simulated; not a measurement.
{"formula": "Sr2CoPdO5", "space_group": "Cmc2_1", "property": "band gap", "method": {"name": "HSE06, without phonons or spin–orbit coupling", "program": "dft", "known_error": "In our tests on 44 magnetic insulators of 3d metals, HSE06 missed the measured gap, mostly an edge of absorption, by 0.7 eV on average, and was usually too wide."}, "notes": ["Whether the gap is direct is judged in the zone of the magnetic cell, which is twice as large as the crystal's primitive cell and folds its bands.", "HSE06 can hold up moments and open a false gap in a compound that is really a metal, as many with one d electron or a mixed valence are.", "The remaining notes are on the crystal's structure and ground state.", "r²SCAN+U can choose the wrong magnetic order, or give one to a crystal that really has none."], "values": {"band_gap_eV": 1.26, "gap_type": "indirect, but nearly direct", "least_direct_gap_eV": 1.27, "sizes_of_the_largest_moments_within_atomic_spheres_μB": {"Co": 2.42}}, "structure": {"cell": {"a": 3.278, "b": 14.107, "c": 10.098}, "sites": [["Sr", "4a", 0, 0.1084, 0], ["Sr", "4a", 0, 0.1309, 0.3896], ["Co", "4a", 0, 0.4683, 0.2247], ["Pd", "4a", 0, 0.2157, 0.6747], ["O", "4a", 0, 0.0722, 0.646], ["O", "4a", 0, 0.2791, 0.0493], ["O", "4a", 0, 0.3012, 0.299], ["O", "4a", 0, 0.3632, 0.6909], ["O", "4a", 0, 0.5002, 0.4056]], "relaxed_in": "r²SCAN+U (U = 2.3 eV on Co)", "starting_structure": "a calculated one from the Alexandria database"}, "ground_state": {"method": "r²SCAN+U", "program": "dft", "energy_above_hull_meV_per_atom": 94, "band_gap_eV": 0.4, "magnetic_order": "antiferromagnetic"}, "run_times": {"this_property": ["HSE06 single point with band energies (36 atoms, 20 k-points, bands at 8 k-points, spin-polarised): 92 s on 32 vCPUs (AMD EPYC)."]}}